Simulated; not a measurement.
{"formula": "RhGeSe", "space_group": "P2_1", "property": "relaxed structure and formation energy", "method": {"name": "r²SCAN", "program": "dft", "known_error": "On compounds other than oxides and halides in our tests, it missed measured formation enthalpies by 0.06 eV per atom and volumes by 1.6% on average. Its competing phases and elements may have used one too. Put on one zero, their energies agreed within 0.13 meV per atom in nine of ten, but about one magnetic run in fifty ended in another state."}, "notes": ["A learned potential took the relaxation's first steps, and DFT finished it. No distortion of lower symmetry was looked for, except any that an order of spins or orbitals brings, so the crystal may be unstable against one.", "The hull is built from a list of measured and predicted phases of these elements, in the same method. Most of those were relaxed by a learned potential and then loosely by DFT, which in a few left the potential's cell as it was.", "In our tests the cohesive energies of 22 transition metals missed by 0.4 eV per atom on average, and a compound carries its elements' errors in proportion.", "A label such as Ge1 counts that element's sites, in the structure's order.", "The formation energy is relative to fcc Rh, diamond Ge and trigonal Se."], "caution": "Some of these results are doubtful; see the notes after them.", "structure": {"cell": {"a": 6.163, "b": 6.131, "c": 6.252, "beta": 114.68}, "sites": [["Ge", "2a", 0.15, 0, 0.1243], ["Ge", "2a", 0.345, 0.4949, 0.4286], ["Rh", "2a", 0.2694, 0.1385, 0.5417], ["Rh", "2a", 0.2787, 0.6394, 0.0426], ["Se", "2a", 0.155, 0.7544, 0.6221], ["Se", "2a", 0.3355, 0.2583, 0.936]], "relaxed_in": "r²SCAN", "before_relaxation": {"source": "a guess, made by putting other elements into a known structure and scaling its cell", "space_group": "P2_1", "cell": {"a": 6.182, "b": 6.148, "c": 6.292, "beta": 113.98}, "sites": [["Ge", "2a", 0.1473, 0, 0.1309], ["Ge", "2a", 0.3458, 0.4947, 0.4282], ["Rh", "2a", 0.2695, 0.1401, 0.5448], ["Rh", "2a", 0.2778, 0.642, 0.0446], ["Se", "2a", 0.1547, 0.7559, 0.6254], ["Se", "2a", 0.3359, 0.2613, 0.9396]]}}, "values": {"formation_energy_eV_per_atom": -0.52, "energy_above_hull_meV_per_atom": 60, "cohesive_energy_eV_per_atom": 4.47, "band_gap_eV": 0.39, "gap_is_direct": false, "least_direct_gap_eV": 0.62, "density_g_per_cm3": 7.88, "volume_Å3_per_atom": 17.89, "magnetic_order": "none", "dimensions_of_bonding": 3, "is_polar": true, "nearest_neighbours_Å": {"Rh–Ge": 2.4, "Rh–Se": 2.44}, "neighbours": {"Ge1": "3 Rh (1 at 2.47, 1 at 2.54 and 1 at 2.55 Å), 3 Se (1 at 2.51, 1 at 3.22 and 1 at 3.31 Å) and 1 Ge at 3.20 Å [2 more Se at 3.45 to 3.49 Å]", "Ge2": "3 Rh (1 at 2.40, 1 at 2.44 and 1 at 2.47 Å) and 1 Se at 2.56 Å [2 more Se at 3.31 to 3.38 Å]", "Rh1": "3 Ge (1 at 2.40, 1 at 2.47 and 1 at 2.54 Å), 3 Se (1 at 2.44, 1 at 2.48 and 1 at 2.57 Å) and 1 Rh at 2.91 Å", "Rh2": "3 Se (1 at 2.44, 1 at 2.49 and 1 at 2.51 Å), 3 Ge (1 at 2.44, 1 at 2.47 and 1 at 2.55 Å) and 1 Rh at 2.91 Å", "Se1": "3 Rh (1 at 2.48, 1 at 2.51 and 1 at 2.57 Å) and 1 Ge at 2.56 Å [SeRh₃Ge tetrahedron, angles 99 to 121°]", "Se2": "3 Rh (2 at 2.44 and 1 at 2.49 Å) and 2 Ge at 2.51 and 3.22 Å"}, "lowest_mixture_of_other_formulas": [{"formula": "Rh2Ge3Se3", "space_group": "R-3", "share_of_atoms": 0.533, "formation_energy_eV_per_atom": -0.552, "structure_is_from": "the Materials Project"}, {"formula": "RhGe", "space_group": "Pnma", "share_of_atoms": 0.267, "formation_energy_eV_per_atom": -0.558, "structure_is_from": "the Materials Project"}, {"formula": "RhSe2", "space_group": "Pnma", "share_of_atoms": 0.2, "formation_energy_eV_per_atom": -0.517, "structure_is_from": "the Materials Project"}], "energy_above_that_mixture_meV_per_atom": 27}, "notes_on_the_results": {"notes": ["With a gap as narrow as this crystal's, r²SCAN can put the wrong valley lowest, as it does in Ge.", "Through its 3 Se, Ge1 shares an edge with 1 Rh, and corners with 3 Ge (Ge–Se–Ge 76 to 113°) and 7 Rh. Through its 1 Se, Ge2 shares corners with 1 Ge (Ge–Se–Ge 113°) and 3 Rh. Through its 3 Se, Rh1 shares corners with 6 Ge and 6 Rh (Rh–Se–Rh 73 to 125°). Through its 3 Se, Rh2 shares an edge with 1 Ge, and corners with 4 Ge and 6 Rh (Rh–Se–Rh 73 to 125°).", "The crystal lies 60 meV per atom above another structure of this formula, one built by analogy in space group Pbca. That structure has a formation energy of −0.580 eV per atom and 17.7 Å³ per atom, and is listed with 24 atoms in its primitive cell. On its own mesh of k-points, that structure's gap is 0.6 eV in r²SCAN (a full calculation, which looks between those k-points, may find it up to 1 eV narrower, or closed).", "No moments survive from a start with parallel spins.", "The band gap is indirect, from a point near k = (0.49, 0.35, 0.01) to the zone-boundary point k = (0, 0, 0.5). The least direct gap lies at a point near k = (0.49, 0.35, 0.01). Here k is in the reciprocal axes of the conventional cell.", "In r²SCAN, a gap as narrow as this crystal's is often half the real one, or less."]}, "run_times": {"relaxation_and_ground_state": ["The learned potential PET-MAD, first guess at the structure, which DFT may not use (12 atoms): 15 s on 4 vCPUs (AMD EPYC).", "r²SCAN single point, 3 runs (12 atoms): from 26 s (48 k-points, spin-polarised) to 46 s (192 k-points) on 4 vCPUs (AMD EPYC), summing to 1.9 min.", "r²SCAN relaxation (12 atoms, 96 k-points, 6 steps): 18 s on 16 vCPUs (AMD EPYC).", "r²SCAN single point with band energies, 2 runs (12 atoms, 5×5×5 k-mesh): 17 s (bands at 75 k-points) and 28 s (bands at 193 k-points) on 16 vCPUs (AMD EPYC).", "r²SCAN single point with band energies (12 atoms, 5×5×5 k-mesh, bands at 34 k-points): 36 s on 4 vCPUs (AMD EPYC).", "Together these used 28 vCPU-minutes."]}}